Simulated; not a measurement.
{"formula": "NbRuSb", "space_group": "F-43m", "property": "point defect", "of": {"defect": "Nb vacancy"}, "method": {"name": "r²SCAN supercell at one k-point, searched from several starting structures in PBEsol, corrected for its size, and set against HSE06's band edges", "program": "VASP 6.6.1, with our DFT code for the band edges and the permittivity, and pydefect 0.10.1 for the correction", "known_error": "This sort of defect wasn't checked systematically, but donors' levels deeper than 0.1 eV were 0.4 eV from measured ones on average, and anion vacancies' 0.6 eV; formation energies were 0.5 eV off for Schottky and Frenkel pairs, nearly all in halides, and a like calculation of neutral oxygen vacancies was 0.8 eV off."}, "caution": "Some of these results are doubtful; see the notes after them.", "structure": {"cell": {"a": 6.162}, "sites": [["Nb", "4a", 0, 0, 0], ["Ru", "4c", 0.25, 0.25, 0.25], ["Sb", "4b", 0.5, 0.5, 0.5]], "relaxed_in": "r²SCAN", "starting_structure": "a calculated one from the Materials Project"}, "values": {"host_band_gap_eV": 1.02, "stable_charges": null, "transition_levels": [{"charges": "+1/-2", "above_valence_band_eV": 0.71, "below_conduction_band_eV": 0.31}, {"charges": "-2/-3", "above_valence_band_eV": 0.8, "below_conduction_band_eV": 0.22}], "formation_energy_with_fermi_level_at_valence_band_top_eV": {"+3": 2.51, "+2": 2.0, "+1": 1.59, "0": 2.32, "-1": 3.03, "-2": 3.73, "-3": 4.53}, "formation_energy_with_fermi_level_in_mid_gap_eV": 2.1, "growth_for_these_energies": {"favours_the_defect": "most", "chemical_potentials_from_elements_at_0_K_eV": {"Nb": -1.16}, "in_equilibrium_with": ["elemental Ru", "solid RuSb₂ from the Materials Project"]}, "opposite_growth": {"chemical_potentials_from_elements_at_0_K_eV": {"Nb": -0.17}, "in_equilibrium_with": ["solid Nb₂Ru from OQMD", "solid Nb₃Sb from the Materials Project"], "adds_to_formation_energy_eV": 0.99}, "unpaired_electrons": {"+1": 0, "-2": 3, "-3": 2}, "capture_of_a_carrier": {"charge_before": -2, "captures": "hole", "zero_phonon_line_eV": 0.7, "relaxation_energy_eV": 0.19, "mean_phonon_energy_meV": 18, "huang_rhys_factor": 10.9, "classical_barrier_to_nonradiative_capture_eV": 0.34, "emission_peak_if_radiative_eV": 0.51, "emission_width_at_300_K_eV": 0.24}}, "ground_state": {"method": "r²SCAN", "program": "our DFT code", "energy_above_hull_meV_per_atom": 0, "magnetic_order": "none"}, "notes_on_the_results": {"notes": ["Charges from +3 to −3 were calculated, in a supercell of 48 atoms whose images lie 10.7 Å apart. There, at one mean-value k-point, away from Γ, VASP relaxed 18 defect structures with PBEsol, and then, with r²SCAN, the best at each charge that the defect held. A relaxation stops, often at its first step in the second functional, once it is predicted to gain under 4 meV more in the first or 8 meV in the second, and that gain is counted. One that runs out of steps may have up to 50 meV left. The size correction (after Kumagai and Oba) uses a static permittivity of 35.", "Aligned by the mean electrostatic potential, HSE06's valence-band top lies 0.29 eV below r²SCAN's, and its conduction-band bottom 0.17 eV above r²SCAN's, whose gap is 0.55 eV with the supercell's settings. These values leave out spin–orbit coupling, which narrows the ground state's gap by 0.02 eV. Unless it is said below, a deep level stays put while those edges move, so its depth changes by that edge's shift.", "The level (+1/−2) takes more than one electron at once, but there the charge 0 lies 0.01 eV higher and −1 lies 0.01 eV higher, so near that a negative U isn't shown.", "At a charge of +1, its 4 nearest Ru (at first 2.67 Å away) move about 0.1 Å inwards, and its 6 nearest Sb (at first 3.08 Å away) move about 0.05 Å outwards. At a charge of −2, with three unpaired electrons and 57% of the atoms' spin on four Ru, its 4 nearest Ru (at first 2.67 Å away) move about 0.1 Å outwards, and its 6 nearest Sb (at first 3.08 Å away) move about 0.05 Å inwards. At a charge of −3, with two unpaired electrons and 54% of the atoms' spin on three Ru, its 4 nearest Ru (at first 2.67 Å away) move about 0.1 Å outwards, and its 6 nearest Sb (at first 3.08 Å away) move about 0.05 Å inwards.", "At a charge of −2 the defect can capture a hole from the valence-band top, which frees 0.70 eV. The atoms then move, by 2.5 amu^½ Å in mass-weighted distance, and give 0.19 eV to phonons, so the emission peaks at 0.51 eV. Of that relaxation, 0.04 eV is the correction for the cell's size, mostly for the ions' polarisation beyond it. The motion and its forces are only those within the cell. By the forces that set off that motion, the phonons' mean energy is 18 meV, and so the Huang–Rhys factor is 11. That makes the band 0.14 eV wide at half its height in the cold, and 0.24 eV at 300 K. The two states' parabolas cross 0.34 eV up, which is the classical barrier to capture without light. Any error in HSE06's gap passes into these energies. This capture is at the level (−1/−2), 0.70 eV above the valence-band top and 0.32 eV below the conduction-band bottom. That isn't among the levels above, since the state at a charge of −1 misses being stable by 0.01 eV where it comes nearest. In that state, with two unpaired electrons and 59% of the atoms' spin on three Ru, its 4 nearest Ru (at first 2.67 Å away) move by under 0.05 Å on average, and its 6 nearest Sb (at first 3.08 Å away) move by under 0.05 Å on average. Stiff modes rule the phonons' mean energy, so the Huang–Rhys factor is a lower bound. In our tests in GaN, this method's emission peaks were 0.15 to 0.9 eV too low.", "That near the conduction-band bottom, and at so high a charge, (−2/−3) may not lie in the gap at all, given the error of the correction for the cell's size.", "A separate search, for the crystal's doping limits, found this defect lower, with a formation energy at the valence-band top of 5.33 eV at a charge of −4 and 6.11 eV at −5. So which charges are stable isn't settled, nor is any level or energy that this undercuts.", "These numbers aren't settled, and are only for information. The charges that came out stable are +1, −2 and −3.", "At a charge of +3 and +2, where it isn't stable, the last carriers may be the band's own, which only so small a cell holds near the defect. Each charge's spin was chosen in PBEsol, at a k-point that splits degenerate levels, so a higher one may be the true one.", "The remaining notes are on the crystal's structure and ground state.", "Without spin–orbit coupling, a narrow gap in r²SCAN of a compound of Sb, Te, Hg or Tl can be too wide as well as too narrow."]}, "run_times": {"this_property": ["Our DFT code, r²SCAN single point (3 atoms, 6×6×6 k-mesh): 6 s on 4 vCPUs (AMD EPYC).", "Our DFT code, HSE06 single point with band energies (3 atoms, 6×6×6 k-mesh, bands at 3 k-points): 20 s on 16 vCPUs (AMD EPYC).", "Our DFT code, r²SCAN single point with band energies (3 atoms, 7×7×7 k-mesh, bands at 4 k-points): 5 s on 4 vCPUs (AMD EPYC).", "Our DFT code, r²SCAN DFPT Γ-point phonons, permittivity and Born charges with their ground state (3 atoms, 6×6×6 k-mesh, further k-points of its own for the field's response): 14 s on 4 vCPUs (AMD EPYC).", "pydefect, finite-size charge corrections, 24 runs: 2 to 4 s each on 4 vCPUs, summing to 62 s.", "Its runs, timed or not, include those on the perfect crystal, and any on an element, but not those behind its hull of competing phases."]}}